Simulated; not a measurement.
{"formula": "Rb2Ir3NbO12", "space_group": "C2", "property": "orbital make-up of the electronic states", "method": {"name": "r²SCAN, with Löwdin's projections of the states", "program": "our DFT code", "known_error": "In our tests on 61 crystals, our DFT code and VASP agreed within 0.05 eV on a centre and 1 point on a share nine times in ten, but another choice of orbitals often changes a share by 10 to 60% of itself, and typically moves a centre by 0.1 eV, or by 0.3 for an early metal's d and 0.7 for a metal's p."}, "notes": ["Our DFT code projects the states on free atoms' orbitals, made orthogonal by Löwdin's method, and our own script averages over energy, so counts and shares are approximate.", "A shell's centre is the mean energy of the middle 80% of its filled states, over all its element's atoms, and its marks are the means around their 10% and 90% points. Its count includes its share of the bonds, so a formally empty shell has one too.", "What a shell has below the lowest energy that is counted, as in the 2s bands of N, O and F, is left out, so its count can be short.", "Energies are from the Fermi level, and states are counted down to −12 eV, or −17 for Rb 4p. A shell may have gaps between its marks, so its centre is a mean and needn't be a level. Weight in a distant band can pull a mark far out, and the centre too.", "Densities of states are of both spins, and are converged to about 5%, except beside narrow peaks and in dips. Those at the Fermi level are averaged over about 0.1 eV, so beside a steep edge they take in its tail.", "The empty d shell of Rb isn't projected on, though those of Ca, Sr and Ba are. So the other atoms' figures take in part of that weight, and can read up to about a fifth higher than they would beside one of those three.", "The rest of the states lies in shells that aren't named, such as most elements' outer s, or in no orbital, as between the atoms. Most metals' empty p shells aren't projected on, so their neighbours' counts and shares take in part of that weight.", "These states are calculated without spin–orbit coupling, which would split Ir 5d and Rb 4p.", "The remaining notes are on the crystal's structure and ground state.", "Without a U, r²SCAN can turn an insulating oxide or halide with moments into a metal.", "The magnetic orders were compared without spin–orbit coupling, which is strong on Ir, and can change which is lowest.", "r²SCAN can give a metal moments that are too large, or that the real one lacks, and can choose the wrong order."], "structure": {"cell": {"a": 12.383, "b": 7.148, "c": 7.262, "beta": 124.23}, "sites": [["Rb", "4c", 0.12, 0, 0.3614], ["Ir", "2a", 0, 0.4806, 0], ["Ir", "4c", 0.2451, 0.2301, 0.9858], ["Nb", "2b", 0, 0.5034, 0.5], ["O", "4c", 0.0654, 0.4711, 0.3097], ["O", "4c", 0.1206, 0.6753, 0.0588], ["O", "4c", 0.1235, 0.2791, 0.6846], ["O", "4c", 0.1236, 0.2863, 0.0619], ["O", "4c", 0.1294, 0.6761, 0.6922], ["O", "4c", 0.185, 0.978, 0.9493]], "relaxed_in": "r²SCAN", "starting_structure": "a calculated one from the Alexandria database"}, "values": {"filled_shells": {"Rb 4p": {"electrons_per_atom": 6.0, "centre_eV": -10.09, "lower_mark_eV": -10.2, "upper_mark_eV": -10.0}, "Ir 5d": {"electrons_per_atom": 6.1, "centre_eV": -5.13, "lower_mark_eV": -8.0, "upper_mark_eV": -0.7}, "Nb 4d": {"electrons_per_atom": 2.6, "centre_eV": -4.66, "lower_mark_eV": -7.3, "upper_mark_eV": -2.5}, "O 2p": {"electrons_per_atom": 4.8, "centre_eV": -3.79, "lower_mark_eV": -7.3, "upper_mark_eV": -1.3}}, "states_at_the_fermi_level_per_eV_per_atom": 0.23, "mean_states_per_eV_per_atom_in_ranges_from_the_fermi_level": {"−1.5 to 0 eV": 0.37, "−0.3 to 0 eV": 0.16, "0 to 0.3 eV": 0.36, "0 to 1.5 eV": 0.3}, "shares_at_the_fermi_level_percent": {"Ir 5d": 49, "O 2p": 45, "Nb 4d": 1, "the rest": 4}, "states_at_the_fermi_level_per_eV_per_atom_of_its_element": {"Ir 5d": 0.69, "Nb 4d": 0.061, "O 2p": 0.16}}, "ground_state": {"method": "r²SCAN", "program": "our DFT code", "energy_above_hull_meV_per_atom": 22, "magnetic_order": "antiferromagnetic"}, "notes_on_the_results": {"notes": ["Within 1.5 eV of the Fermi level the density of states, per eV and atom and averaged over about 0.1 eV, is highest (0.85) at −0.75 eV. It stays above half of that from −0.97 to −0.38 eV. Within 1.5 eV of the Fermi level it is lowest (0.000) at the upper end of that range.", "The remaining notes are on the crystal's structure and ground state.", "The crystal's relaxation began in space group R-3m with 18 atoms in the primitive cell, and didn't keep that symmetry.", "Against the structure on which the magnetic orders were first compared, the lowest one's relaxation shifts atoms by up to 0.15 Å.", "Spin–orbit coupling takes the ground state's density of states at the Fermi level from 0.23 to 0.30 per eV per atom."]}, "run_times": {"this_property": ["Our DFT code, r²SCAN single point with density of states (36 atoms, 108 k-points, 726-point k-mesh for the density of states, spin-polarised): 9.4 min on 16 vCPUs (Intel Xeon)."]}}